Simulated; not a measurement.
{"formula": "Hf2ZrPt4Sb4", "space_group": "I-42m", "property": "point defect", "of": {"defect": "N on Sb's site", "site": ["Sb", "4e", 0, 0, 0.2662]}, "method": {"name": "DD-RSH-CAM supercell at one k-point, with the atoms held where r²SCAN left them after a search in PBEsol, and corrected for its size", "program": "VASP 6.6.1, with our DFT code for the band gap and the permittivities, our DFT code for the step to the valence-band top, and pydefect 0.10.1 for the correction", "known_error": "This sort of defect wasn't checked systematically, but donors' levels deeper than 0.1 eV were 0.4 eV from measured ones on average, and anion vacancies' 0.2 eV. Any check of this hybrid's levels against measurement, here or in the notes, used r²SCAN's step from the supercell's highest filled level to the valence-band top. None was repeated with the hybrid's own step, which is used here. That step is calculated in our DFT code, and is taken to be the same in VASP."}, "notes": ["This method has missed carriers that trap themselves on low-spin Co in its oxides, so it may miss one on Pt here, and a level near a band edge may in truth be deeper.", "An electron that might trap itself beside it wasn't sought. Only the nearest neighbours are listed, so longer bonds may be left out.", "The remaining notes are on the crystal's structure and ground state.", "The gap in r²SCAN is typically 20 to 30% too narrow, by our tests.", "With spin–orbit coupling a gap in r²SCAN is usually too narrow, so it needn't be nearer the real one than the gap without."], "caution": "Some of these results are doubtful; see the notes after them.", "structure": {"cell": {"a": 6.371, "c": 12.482}, "sites": [["Hf", "4d", 0, 0.5, 0.25], ["Zr", "2a", 0, 0, 0], ["Pt", "8i", 0.2358, 0.2358, 0.1321], ["Sb", "4c", 0, 0.5, 0], ["Sb", "4e", 0, 0, 0.2662]], "relaxed_in": "r²SCAN", "starting_structure": "a calculated one from the Open Quantum Materials Database"}, "values": {"host_band_gap_eV": 1.29, "stable_charges": [0, -1, -2], "transition_levels": [{"charges": "0/-1", "above_valence_band_eV": null, "below_conduction_band_eV": null}, {"charges": "-1/-2", "above_valence_band_eV": null, "below_conduction_band_eV": null}]}, "ground_state": {"method": "r²SCAN", "program": "our DFT code", "energy_above_hull_meV_per_atom": 0, "magnetic_order": "none"}, "notes_on_the_results": {"notes": ["Charges from +2 to −4 were calculated, in a supercell of 55 atoms whose images lie 11.8 Å apart. There, at one mean-value k-point, away from Γ, VASP relaxed 31 defect structures with PBEsol, and then, with r²SCAN, the best at each charge that the defect held. A relaxation stops, often at its first step in the second functional, once it is predicted to gain under 4 meV more in the first or 8 meV in the second, and that gain is counted. One that runs out of steps may have up to 50 meV left. The size correction (after Kumagai and Oba) uses a static permittivity of 17.8 to 18.4 by axis. Of two sites it is on the one that is lowest at a charge of 0, by 0.33 eV in PBEsol. Its other charges were started only there, and on another site its levels may differ.", "VASP then ran DD-RSH-CAM on four of the defect's structures and on the perfect cell, with the atoms held. Those are the states that were stable in r²SCAN or might become so, and the hybrid hasn't tested any other charge. The valence-band top is the perfect cell's highest level, moved by DD-RSH-CAM's own step from its k-point to the true top, and the gap of 1.3 eV is DD-RSH-CAM's by our DFT code. These values leave out spin–orbit coupling, which narrows the ground state's gap by 0.15 eV. The step from the perfect cell's highest filled level to the valence-band top is 0.32 eV, by two DD-RSH-CAM runs in our DFT code on r²SCAN's structures: the perfect supercell at its one k-point, and the crystal's own cell on a k-mesh. Having only one k-point shifts that level, usually downwards through the exact exchange, and counting the step from it cancels that error. DD-RSH-CAM's share of exact exchange falls from 100% at short range to 6% at long range, which is the inverse of the crystal's electronic permittivity, and is half way between at 0.4 Å. Where a band edge is made of d levels whose shell isn't full, DD-RSH-CAM's gap can be far too wide: by 1 to 3 eV in the monoxides from MnO to NiO (Liu et al., 2020, J. Phys.: Condens. Matter 32, 015502). In our tests it is 0.7 eV too wide in TiO₂, whose shell is empty, and in LiCoO₂, whose cobalt has no moment, it is 6.5 eV where HSE06 gives 4.2.", "A carrier is widely spread in the hybrid. In so small a cell its exchange with itself and the size correction then make its level too deep, so that isn't settled. In our tests such acceptors came out 0.15 to 0.35 eV deeper than measured.", "As the Fermi level rises through the gap, the defect's charge goes from 0 to −1, then −2. (0/−1) isn't settled, and came out 0.34 eV above the valence-band top and 0.95 eV below the conduction-band bottom. (−1/−2) isn't settled, and came out 0.51 eV above the valence-band top and 0.77 eV below the conduction-band bottom. No positive state was found to be stable in the gap.", "Counting from the valence-band top, the study from r²SCAN's energies, in HSE06's gap of 1.5 eV, has (0/−1) at 0.30 eV; (−1/−2) at 0.46 eV. That puts (0/−1) 1.17 eV and (−1/−2) 1.01 eV below HSE06's conduction-band bottom. Not all of that study's levels are settled.", "At a charge of 0, it has 2 Hf at 2.07 Å and 1 Pt at 2.17 Å, where Sb had 4 Pt at 2.70 Å and 4 Hf at 3.19 Å (of which 2 Hf are now 4.40 Å away and 3 Pt are now 3.10 to 4.30 Å away), and lies 1.5 Å off the site. At a charge of −1, with one unpaired electron and 38% of the atoms' spin on one N, one Zr and one Hf, it has 2 Hf at 2.05 Å and 1 Pt at 2.16 Å, where Sb had 4 Pt at 2.70 Å and 4 Hf at 3.19 Å (of which 2 Hf are now 4.47 Å away and 3 Pt are now 3.13 to 4.20 Å away), and lies 1.6 Å off the site. At a charge of −2, it has 2 Hf at 2.04 Å and 1 Pt at 2.18 Å, where Sb had 4 Pt at 2.70 Å and 4 Hf at 3.19 Å (of which 2 Hf are now 4.46 Å away and 3 Pt are now 3.11 to 4.17 Å away), and lies 1.6 Å off the site.", "At a charge of 0 and −1 a carrier has a wide orbital, which in so small a cell gains up to 0.11 eV too much by exchange with itself, so it may be bound that much less."]}, "run_times": {"this_property": ["Our DFT code, r²SCAN DFPT permittivity and Born charges with their ground state (11 atoms, 75 k-points, further k-points of its own for the field's response): 55 s on 16 vCPUs (AMD EPYC).", "Our DFT code, RPA@r²SCAN dielectric matrix at one q-point with its ground state (11 atoms, 4 k-points, 1,057 empty bands, 150 eV screening cutoff): 47 s on 16 vCPUs (Intel Xeon).", "Our DFT code, DD-RSH-CAM single point (11 atoms, 75 k-points): 93 s on 16 vCPUs (Intel Xeon).", "Our DFT code, DD-RSH-CAM's screened stand-in single point with band energies (11 atoms, 75 k-points, bands at 5 k-points): 9.7 min on 16 vCPUs (Intel Xeon).", "Our DFT code, r²SCAN single point (11 atoms, 36 k-points): 18 s on 4 vCPUs (Intel Xeon).", "Our DFT code, HSE06 single point with band energies (11 atoms, 75 k-points, bands at 5 k-points): 4.5 min on 16 vCPUs (Intel Xeon).", "Our DFT code, r²SCAN single point with band energies (11 atoms, 75 k-points, bands at 4 k-points): 11 s on 4 vCPUs (Intel Xeon).", "Our DFT code, r²SCAN DFPT Γ-point phonons, permittivity and Born charges with their ground state (11 atoms, 75 k-points, further k-points of its own for the field's response): 86 s on 16 vCPUs (AMD EPYC).", "pydefect, finite-size charge corrections, 37 runs: 1 to 3 s each on 4 vCPUs (AMD EPYC), summing to 92 s.", "Our DFT code, DD-RSH-CAM single point of the perfect supercell for the step to the valence-band top (55 atoms, 1 k-point): 63 s on 16 vCPUs (Intel Xeon).", "Our DFT code, DD-RSH-CAM single point with band edges for the step to the valence-band top (11 atoms, 100 k-points): 61 s on 16 vCPUs (Intel Xeon).", "Its runs, timed or not, include those on the perfect crystal, and the semilocal search for the defect's structures."]}}